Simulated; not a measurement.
{"formula": "Ca2FeN2", "space_group": "C2/m", "property": "refractive index and optical absorption", "method": {"name": "r²SCAN by independent particles, moved to HSE06's gap, without excitons, local fields, phonons or spin–orbit coupling", "program": "dft", "known_error": "We have no test on magnets, and in our tests on 54 other crystals with direct gaps over 1.2 eV, it missed the refractive index measured below the gap by 3% on average."}, "notes": ["In a magnet one shift for all transitions is crude, and those within an ion's own shell, which colour many such crystals, are missing.", "HSE06 can open a false gap in a magnetic chalcogenide, pnictide or intermetallic compound of V, Cr, Fe, Co or Ni that is really a metal, or make a real gap far too wide: in one of our tests three times the measured one.", "The onsets share the error of HSE06's gap. In our tests on 44 magnetic insulators of 3d metals, HSE06 missed the measured gap, mostly an edge of absorption, by 0.7 eV on average, and was usually too wide.", "The remaining notes are on the crystal's structure and ground state.", "r²SCAN can choose the wrong magnetic order, or give one to a crystal that really has none."], "caution": "The crystal's structure or ground state is in some doubt; see the notes after the results.", "structure": {"cell": {"a": 10.836, "b": 4.957, "c": 6.777, "beta": 121.01}, "sites": [["Ca", "4i", 0.0392, 0, 0.2652], ["Ca", "4i", 0.3222, 0, 0.9069], ["Fe", "4i", 0.3706, 0, 0.376], ["N", "4i", 0.1876, 0, 0.1117], ["N", "4i", 0.4797, 0, 0.6981]], "relaxed_in": "r²SCAN", "starting_structure": "a calculated one from the Materials Project"}, "values": {"refractive_index_at_long_wavelengths": 2.7, "electronic_permittivity": 7.3, "refractive_index_at_589_nm": 3.43, "refractive_index_at_589_nm_by_polarisation": {"perpendicular to the ab plane": 3.25, "along a": 3.5, "along b": 3.54}, "birefringence_at_long_wavelengths": 0.3, "birefringence_at_589_nm": 0.285, "abbe_number": null, "onset_of_direct_absorption_at_1_per_μm_eV": 1.77, "onset_above_band_gap_eV": 0.35, "onset_of_direct_absorption_at_10_per_μm_eV": 2.26, "direct_absorption_at_589_nm_per_μm": 4.3, "efficiency_of_an_ideal_solar_cell_0.5_μm_thick_by_direct_absorption_percent": 21.2}, "ground_state": {"method": "r²SCAN", "program": "dft", "energy_above_hull_meV_per_atom": 0, "magnetic_order": "antiferromagnetic"}, "notes_on_the_results": {"notes": ["Every transition is moved up by 0.75 eV, which makes the least direct gap 1.65 eV, as in HSE06. The band gap in HSE06 is 1.42 eV, and without phonons nothing is absorbed between the two.", "The transition across r²SCAN's least direct gap is forbidden or nearly so: its Kane energy 2|p|²/m is under 0.01 eV. The first transition at that point whose mean Kane energy is 1 eV or more lies 2.51 eV higher.", "Some polarisation reaches 1 per μm at 1.75 eV, and at 2.01 eV all of them do, a spread of 0.26 eV.", "Up to 9 eV, the mean ε₂, smoothed, has peaks of 7.7 at 2.4 eV, 7.2 at 3.1 eV and 8.6 at 4.2 eV.", "Light of 589 nm lies above the direct gap, so the index there is the real part of a complex one, which we haven't tested and which can change fast with the wavelength. The mean index doesn't rise from 656 nm to 486, where it is 3.22 and 2.68, so it has no Abbe number.", "Sunlight (AM1.5G) offers 32.1 mA/cm² above the band gap of 1.42 eV, of which a film 500 nm thick on a mirror, with no reflection at its front, absorbs 20.7. With only the radiative loss of a perfect absorber with that gap, a film's efficiency would be 21.2%.", "The remaining notes are on the crystal's structure and ground state.", "Without a U, the gap in r²SCAN of a compound with moments on an open d shell can be several times too narrow."]}, "run_times": {"this_property": ["HSE06 single point with band energies (20 atoms, 24 k-points, bands at 4 k-points, spin-polarised): 4.9 min on 16 vCPUs (AMD EPYC).", "r²SCAN single point with independent-particle optics, 2 runs (20 atoms, 128 k-points, spin-polarised): 33 s (1 k-point for the optics, 87 empty bands) and 7.4 min (125 empty bands) on 16 vCPUs (AMD EPYC).", "Together these used 3.4 vCPU-hours."]}}